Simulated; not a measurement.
{"formula": "NaTl2InCl6", "space_group": "P2_1/c", "property": "effective masses", "method": {"name": "r²SCAN+rVV10 without spin–orbit coupling or phonons, as the bare bands' conductivity masses, averaged over each edge's carriers at 300 K", "program": "The DFT code and BoltzTraP2 26.3.1", "known_error": "In our tests against HSE06 with spin–orbit coupling, r²SCAN's mean masses were 8% off for the electrons of 12 semiconductors and 13% off for the holes of nine, which were mostly too light."}, "notes": ["A carrier's mass is the harmonic mean over directions.", "The distance to the next band is the least at one k-point, among the states within 0.1 eV of the edge.", "Coordinates of k are in the reciprocal axes of the conventional cell.", "The remaining notes are on the crystal's structure and ground state.", "Without spin–orbit coupling, the gap in r²SCAN+rVV10 of a halide of Tl or Pb is typically about 10% too narrow."], "structure": {"cell": {"a": 7.095, "b": 7.329, "c": 12.453, "beta": 124.29}, "sites": [["Na", "2a", 0, 0, 0], ["Tl", "4e", 0.2335, 0.0609, 0.75], ["In", "2d", 0.5, 0, 0.5], ["Cl", "4e", 0.1743, 0.1908, 0.4651], ["Cl", "4e", 0.2788, 0.7126, 0.4678], ["Cl", "4e", 0.3301, 0.0058, 0.2595]], "relaxed_in": "r²SCAN+rVV10", "starting_structure": "a calculated one from the Open Quantum Materials Database"}, "values": {"electron_mass_mₑ": 0.94, "electron_masses_by_direction_mₑ": {"at 3° from the normal to the ab plane": 0.87, "along b": 0.96, "at 3° from a": 1.0}, "electron_density_of_states_mass_mₑ": 0.91, "effective_density_of_conduction_states_at_300_K_per_cm3": 2.2e+19, "conduction_bottom_at": "Γ", "distance_to_the_next_conduction_band_eV": 0.5, "hole_mass_mₑ": 2.0, "hole_masses_by_direction_mₑ": {"at 2° from the normal to the ab plane": 1.3, "along b": 1.9, "at 2° from a": 4.6}, "hole_density_of_states_mass_mₑ": 3.7, "effective_density_of_valence_states_at_300_K_per_cm3": 1.8e+20, "valence_top_at": "near k = (0, 0.4, 0)", "distance_to_the_next_valence_band_eV": 0.0}, "ground_state": {"method": "r²SCAN+rVV10", "program": "dft", "energy_above_hull_meV_per_atom": 0, "magnetic_order": "none"}, "run_times": {"this_property": ["r²SCAN+rVV10 single point with band energies, 6 runs (20 atoms, 24 k-points): from 14 s (bands at 33 k-points) to 47 s (bands at 320 k-points) on 16 vCPUs (Intel Xeon), summing to 3.2 min.", "r²SCAN+rVV10 single point with band energies (20 atoms, 24 k-points, bands at 1 k-point): 25 s on 4 vCPUs (Intel Xeon).", "BoltzTraP2, band interpolation and Boltzmann transport (20 atoms, 6 bands, 649 irreducible k-points): 11 s on 4 vCPUs (AMD EPYC).", "Together these used 53 vCPU-minutes."]}}